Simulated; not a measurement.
{"formula": "Mn3Sn", "space_group": "P6_3/mmc", "property": "the elastic constants, and the bulk, shear and Young's moduli", "method": {"name": "small strains, starting from the crystal as relaxed in PBEsol", "program": "our DFT code", "run_in": "PBEsol", "as_run": ["Our DFT code strained the relaxed crystal, in PBEsol."], "in_general": "The cell is strained slightly along each independent direction, its atoms are relaxed, and the elastic constants are read from the stresses, in the ground state's own method and magnetic order. The moduli are Hill's means for a dense polycrystal at 0 K. They say how a perfect crystal gives at first, and nothing of when it yields or breaks. Our DFT code, VASP or ABINIT gives the forces and stresses, and our own scripts fit the constants to them. Outside our DFT code they also relax the atoms, and they correct VASP's stress for its cutoff.", "caveats": ["Real crystals have a little extra Mn on the Sn sites. This is the ideal Mn₃Sn."]}, "notes": ["Our DFT code strained the relaxed crystal, in PBEsol."], "values": {"bulk_modulus_in_GPa": 167, "shear_modulus_in_GPa": 65, "Young's_modulus_in_GPa": 173}, "structure": {"cell": {"a": 5.362, "c": 4.267}, "sites": [["Mn", "6h", 0.8468, 0.6936, 0.25], ["Sn", "2c", "1/3", "2/3", 0.25]], "relaxed_in": "PBEsol", "starting_structure": "a measured one from the Crystallography Open Database"}, "notes_on_the_results": {"notes": ["Elastic constants in GPa (atoms relaxed under strains of about 2%, x along a and y in the plane of a and b): C₁₁ = 293, C₁₂ = 119, C₁₃ = 89.8, C₃₃ = 319, C₄₄ = 36.8.", "A polycrystal, by Hill's mean: bulk modulus 167 GPa, shear modulus 65.3 GPa, Young's modulus 173 GPa, Poisson's ratio 0.33."]}, "run_times": {"this_calculation": ["Our DFT code, PBEsol relaxation in a fixed cell for the elastic constants, 5 runs (8 atoms, 2,704 k-points, spin-polarised): from 40 s (3 steps) to 23 min (5 steps) on 16 vCPUs, summing to 33 min."]}}